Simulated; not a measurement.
{"property": "core-level binding energies and their shifts (XPS)", "surface": "hydroxylated monoclinic HfO₂(-111), with 2.3 terminal OH and 2.3 bridging OH per nm²", "species": "Hf(NMe2)4 (tetrakis(dimethylamido)hafnium), after a reaction on the surface. It is split into C6H18HfN3 (bonded to the surface's Hf and O) and C2H7N (with H from the slab, with no bond to the surface). Within the adsorbate 1 Hf–N bond opened. Within the slab 1 O–H bond opened.", "structure_from": "r²SCAN+rVV10 in our DFT code relaxed it, after a search with a learned potential. That search was for the whole adsorbate and met this product on the way, so other products may lie lower, and the barrier to it wasn't calculated. In that functional it lies at -4.08 eV from the clean slab and the free adsorbate.", "series": ["Core levels of the products of the adsorption of compounds of Hf on hydroxylated monoclinic HfO₂(-111), with 2.3 terminal OH and 2.3 bridging OH per nm², changing the ligands", "Core levels of the products of the adsorption of the compounds M(NMe2)4 on hydroxylated monoclinic HfO₂(-111), with 2.3 terminal OH and 2.3 bridging OH per nm², changing the central atom M", "Core levels of the products of the adsorption of Hf(NMe2)4 on hydroxylated crystalline oxides, changing the oxide", "Core levels of the products of the adsorption of Hf(NMe2)4 on hydroxylated HfO₂, changing its form and face", "Core levels of the products of the adsorption of Hf(NMe2)4 on the metals, nitrides and oxides that meet in selective deposition, changing the surface", "Core levels of the products of the adsorption of Hf(NMe2)4 on monoclinic HfO₂(-111), changing how the surface is ended"], "slab": "The slab was cut from the bulk crystal, with 3 trilayers, of which the lowest is held. Water was split on it, at places that were sought with the learned potential PET-MAD and ranked in r²SCAN+rVV10. Its back has the same ending, which is held too. Here its cell has 36 H, 78 O, 37 Hf, 8 C and 4 N in all, on 1.31 nm², which makes 0.76 of the added species per nm². A terminal OH can lean over to bridge two Hf at almost no change of energy, so an adsorbate can move it. On the like face of ZrO₂ every OH is bridging.", "definition": "A binding energy is the energy that takes one electron out of that atom's core shell, with the other electrons relaxed and the nuclei held, as in the main line of an X-ray photoelectron spectrum (XPS). It counts from the clean face's vacuum level, with the substrate's own lines held where they are on the clean face, as spectra are aligned in practice. A measured spectrum counts from the sample's Fermi level, and so lies several eV lower, so it's the distances between the lines here, the substrate's included, that compare with one. A shift is this line less the other, so that a positive one is a higher binding energy. Its initial-state part is the change in the depth of the shell's Kohn–Sham level without a hole, and its final-state part is the rest, which is negative where the hole is better screened. Satellites, multiplets and vibrations are left out.", "method": "Plane-wave PAW DFT in VASP 6.6.1, in r²SCAN, HSE06 and PBEsol, all on that one structure, with a cutoff of 450 eV, real-space projectors, Gaussian smearing of 0.05 eV, the Γ point, and the Coulomb kernel cut off across the vacuum. The PAW files are H, O, Hf_sv_GW, C and N_GW. Each energy is the difference of two self-consistent total energies, with and without the hole (ΔSCF). The hole is spherical and has no spin, and the rest of the core is frozen. The runs have no spin. The electron leaves the slab. Our own classical correction turns the thin slab, with a hole in every cell, into a thick solid with one hole. It treats the hole as a charge in a layered dielectric (after Komsa and Pasquarello, Phys. Rev. Lett. 110, 095505, 2013), whose permittivity is the slab's own answer to a field in r²SCAN. With a hole the bands' fillings are held, with few or no empty bands, so VASP's warnings of too few bands and of their order are expected. The energy is minimised until a step gains under 3 meV, or for at most 16 steps (twice, if those still gain over 30), in PBEsol from the ground state's orbitals, and then in each other functional from the last one's. That aims at the state which grows out of the ground state, though where the hole pulls an empty level down, electrons can drift into it. Charges are Bader's, from critic2, and count the hole's own. They're only a rough guide to a shift, since a hole makes its atom's basin swell, and the border between two atoms of one element moves easily. So a species' gain of Bader electrons overstates what the hole draws from the slab, most of all where its atom is bonded to the surface. A bond here is a distance within about 0.4 Å of the sum of two covalent radii.", "scale": "The calculation gives only differences, so each functional is made to match one measured line of each element, which no shift depends on: Hf 4f7/2 at 14.2 eV from the Fermi level in hafnium (as given by the X-Ray Data Booklet), with HSE06 made to match r²SCAN on HfCl4 gas instead; N 1s at 405.52 eV in NH3 gas (as given by Jana and Herbert, 2023); C 1s at 290.84 eV in CH4 gas (as given by Wang and Chong, 2025); O 1s at 539.9 eV in H2O gas (as given by Ozaki et al., 2016). ", "known_errors": "Our lab check was on OH, water and small molecules on oxides, half of them on TiO₂. r²SCAN missed 14 measured shifts between two lines of one element in one sample by 0.30 eV on average, or 11% of their mean size (HSE06 by 0.31 eV and PBEsol by 0.29 eV), and by 1.1 at most, and had the right sign in 14 of the 14 of 0.2 eV or more. It missed 4 distances between lines of unlike elements by 0.34 eV on average, or 0.16% (HSE06 by 0.26 eV and PBEsol by 0.53 eV), and by 0.5 at most. That met our own marks. It had no case like this one, with such a species on this sort of substrate, so these values' errors may be larger. A transition metal's own line in a compound is less sure: r²SCAN missed 6 measured shifts of Ti, Cr, Fe and Co between gases by 0.45 eV on average, or 18% (HSE06 by 0.30 eV). The scale of Hf is set in a metallic crystal, and carries over to other materials less well. On such scales r²SCAN's binding energies of gases were off from measurements by -0.1 to +0.1 eV for Sn, -1.2 to -0.3 eV for Ti, -1.1 to -0.3 eV for Cr, +0.3 to +0.4 eV for Fe and +0.2 to +0.9 eV for Co (at most 0.3%), and no other element was tested. A distance between such a line and another element's has that error too, and shifts between like compounds should be surer. On the molecules by which we chose the PAW files, r²SCAN's shifts differed on average from those of all-electron PySCF, whose whole core relaxes, by 0.04 eV for Hf (2%; 3 molecules; 0.25 eV in the final-state part alone), 0.04 eV for N (1%; 8 molecules; 0.02 eV in the final-state part alone), 0.05 eV for C (1%; 10 molecules; 0.03 eV in the final-state part alone) and 0.03 eV for O (2%; 8 molecules; 0.05 eV in the final-state part alone). In tests on a few insulators and semiconductors, a line moved by 0.03 eV on average and 0.16 at most with the holes twice as far apart, at the same coverage (21 holes, in PBEsol); by 0.03 eV on average and 0.10 at most with a thicker slab (9 holes, in PBEsol); by 0.01 eV on average and 0.08 at most with a finer k-mesh (15 holes, in PBEsol); by 0.03 eV on average and 0.13 at most with a cutoff of 600 eV and exact projectors (9 holes, in r²SCAN). Between our thin slabs of one compound, the distance of the substrate's own lines from each other varies by up to about 0.4 eV (0.7 in SrTiO₃). No shift of a surface species from a free molecule was checked against measurements, and such a one also has the error of the face's vacuum level. The lines are for this coverage, and include the field of the species in the other cells. In three PBEsol tests outside metals, a quarter of the coverage moved a line by 0.14 to 0.37 eV, or 14 to 27% of the species' change to the vacuum level. A line also depends on its structure: bonds 0.02 Å shorter moved one molecule's Hf 4f by 0.22 eV.", "substrate": {"about": "Its own lines are of a hole on one atom near the clean slab's middle, which is only 5 Å under its outermost atoms, moved by their initial-state shifts to the mean of that element's atoms there.", "binding_energy_eV": {"Hf 4f7/2": {"r²SCAN": 21.33, "HSE06": 21.31, "PBEsol": 20.97}, "O 1s": {"r²SCAN": 535.2, "HSE06": 535.2, "PBEsol": 535.35}}, "standard_deviation_of_those_atoms'_levels_in_r²SCAN_eV": {"Hf": 0.05, "O": 0.21}, "electronic_permittivity_in_the_slab's_middle_in_r²SCAN": 4.5, "change_of_the_vacuum_level_from_the_clean_face's_in_r²SCAN_eV": -0.53}, "lines": [{"line": "Hf 4f7/2", "atom": "Hf1", "which_is": "Hf in C6H18HfN3, bonded to 3 N, and to 2 O of the surface", "atoms_like_it_with_itself": 1, "bond_lengths_ang": {"N": [2.06, 2.17, 2.19], "surface O": [1.92, 2.19]}, "height_over_the_clean_face's_outermost_heavy_atom_ang": 0.9, "binding_energy_eV": {"r²SCAN": 20.59, "HSE06": 20.57, "PBEsol": 20.28}, "shifts": [{"from": "the substrate's own line", "eV": {"r²SCAN": -0.74, "HSE06": -0.74, "PBEsol": -0.7}, "initial-state_part_in_r²SCAN_eV": -0.73, "final-state_part_in_r²SCAN_eV": -0.01}, {"from": "free Hf(NMe2)4's Hf bonded to 4 N", "eV": {"r²SCAN": 0.39, "HSE06": 0.38, "PBEsol": 0.36}, "initial-state_part_in_r²SCAN_eV": 1.31, "final-state_part_in_r²SCAN_eV": -0.92}], "in_r²SCAN": {"bader_charge_without_and_with_the_hole_e": [2.42, 2.45], "species'_gain_of_bader_electrons_with_the_hole": 0.37, "correction_for_the_hole's_images_already_included_eV": 2.76}}, {"line": "N 1s", "atom": "N2", "which_is": "N in C6H18HfN3, bonded to 2 C and Hf, and to Hf of the surface", "atoms_like_it_with_itself": 2, "bond_lengths_ang": {"C": [1.47, 1.48], "Hf": [2.17], "surface Hf": [2.35]}, "height_over_the_clean_face's_outermost_heavy_atom_ang": 0.6, "binding_energy_eV": {"r²SCAN": 403.06, "HSE06": 403.16, "PBEsol": 403.2}, "shifts": [{"from": "free Hf(NMe2)4's N bonded to 2 C and Hf", "eV": {"r²SCAN": 0.1, "HSE06": 0.16, "PBEsol": 0.07}, "initial-state_part_in_r²SCAN_eV": 1.18, "final-state_part_in_r²SCAN_eV": -1.08}], "in_r²SCAN": {"bader_charge_without_and_with_the_hole_e": [-1.31, -1.21], "species'_gain_of_bader_electrons_with_the_hole": 0.22, "range_of_the_like_atoms'_initial-state_shifts_from_this_one_eV": [0.0, 0.16], "correction_for_the_hole's_images_already_included_eV": 2.7}}, {"line": "C 1s", "atom": "C3", "which_is": "C in C6H18HfN3, bonded to 3 H and N", "atoms_like_it_with_itself": 6, "bond_lengths_ang": {"H": [1.09, 1.1, 1.1], "N": [1.45]}, "height_over_the_clean_face's_outermost_heavy_atom_ang": 4.0, "binding_energy_eV": {"r²SCAN": 290.63, "HSE06": 290.66, "PBEsol": 290.6}, "shifts": [{"from": "free Hf(NMe2)4's C bonded to 3 H and N (the mean of 8 such atoms, at 290.92 eV in r²SCAN, which lie from 290.85 to 290.98)", "eV": {"r²SCAN": -0.29, "HSE06": -0.28, "PBEsol": -0.29}, "initial-state_part_in_r²SCAN_eV": 0.56, "final-state_part_in_r²SCAN_eV": -0.85}], "in_r²SCAN": {"bader_charge_without_and_with_the_hole_e": [0.37, -0.74], "species'_gain_of_bader_electrons_with_the_hole": 0.19, "range_of_the_like_atoms'_initial-state_shifts_from_this_one_eV": [-0.24, 0.11], "correction_for_the_hole's_images_already_included_eV": 3.12}}, {"line": "N 1s", "atom": "N4", "which_is": "N in C6H18HfN3, bonded to 2 C and Hf", "atoms_like_it_with_itself": 1, "bond_lengths_ang": {"C": [1.45, 1.46], "Hf": [2.06]}, "height_over_the_clean_face's_outermost_heavy_atom_ang": 2.9, "binding_energy_eV": {"r²SCAN": 402.6, "HSE06": 402.63, "PBEsol": 402.77}, "shifts": [{"from": "free Hf(NMe2)4's N bonded to 2 C and Hf", "eV": {"r²SCAN": -0.36, "HSE06": -0.37, "PBEsol": -0.36}, "initial-state_part_in_r²SCAN_eV": 0.55, "final-state_part_in_r²SCAN_eV": -0.91}], "in_r²SCAN": {"bader_charge_without_and_with_the_hole_e": [-1.29, -1.21], "species'_gain_of_bader_electrons_with_the_hole": 0.22, "correction_for_the_hole's_images_already_included_eV": 2.96}}, {"line": "N 1s", "atom": "N5", "which_is": "N in C2H7N (which has no bond to the surface), bonded to H and 2 C", "atoms_like_it_with_itself": 1, "bond_lengths_ang": {"H": [1.02], "C": [1.44, 1.45]}, "height_over_the_clean_face's_outermost_heavy_atom_ang": 1.7, "binding_energy_eV": {"r²SCAN": 404.12, "HSE06": 404.16, "PBEsol": 404.14}, "shifts": [{"from": "free Hf(NMe2)4's N bonded to 2 C and Hf", "eV": {"r²SCAN": 1.16, "HSE06": 1.16, "PBEsol": 1.01}, "initial-state_part_in_r²SCAN_eV": 1.29, "final-state_part_in_r²SCAN_eV": -0.13}], "in_r²SCAN": {"bader_charge_without_and_with_the_hole_e": [-1.15, -1.17], "species'_gain_of_bader_electrons_with_the_hole": 0.08, "correction_for_the_hole's_images_already_included_eV": 2.8}}, {"line": "C 1s", "atom": "C6", "which_is": "C in C2H7N (which has no bond to the surface), bonded to 3 H and N", "atoms_like_it_with_itself": 2, "bond_lengths_ang": {"H": [1.09, 1.09, 1.1], "N": [1.45]}, "height_over_the_clean_face's_outermost_heavy_atom_ang": 2.0, "binding_energy_eV": {"r²SCAN": 290.78, "HSE06": 290.8, "PBEsol": 290.71}, "shifts": [{"from": "free Hf(NMe2)4's C bonded to 3 H and N (the mean of 8 such atoms, at 290.92 eV in r²SCAN, which lie from 290.85 to 290.98)", "eV": {"r²SCAN": -0.14, "HSE06": -0.14, "PBEsol": -0.18}, "initial-state_part_in_r²SCAN_eV": 0.59, "final-state_part_in_r²SCAN_eV": -0.73}], "in_r²SCAN": {"bader_charge_without_and_with_the_hole_e": [0.36, -0.76], "species'_gain_of_bader_electrons_with_the_hole": 0.09, "range_of_the_like_atoms'_initial-state_shifts_from_this_one_eV": [0.0, 0.26], "correction_for_the_hole's_images_already_included_eV": 2.85}}, {"line": "Hf 4f7/2", "atom": "Hf7", "which_is": "surface Hf bonded to 6 O, and to N of the species", "atoms_like_it_with_itself": 2, "bond_lengths_ang": {"O": [2.09, 2.1, 2.11, 2.12, 2.21, 2.27], "species N": [2.35]}, "height_over_the_clean_face's_outermost_heavy_atom_ang": -1.8, "binding_energy_eV": {"r²SCAN": 21.29, "HSE06": 21.3, "PBEsol": 20.92}, "shifts": [{"from": "the substrate's own line", "eV": {"r²SCAN": -0.03, "HSE06": 0.0, "PBEsol": -0.06}, "initial-state_part_in_r²SCAN_eV": 0.0, "final-state_part_in_r²SCAN_eV": -0.03}], "in_r²SCAN": {"bader_charge_without_and_with_the_hole_e": [2.64, 2.76], "range_of_the_like_atoms'_initial-state_shifts_from_this_one_eV": [0.0, 0.05], "correction_for_the_hole's_images_already_included_eV": 2.5}}, {"line": "O 1s", "atom": "O8", "which_is": "surface O bonded to 3 Hf, and to Hf of the species", "atoms_like_it_with_itself": 1, "bond_lengths_ang": {"Hf": [2.21, 2.21, 2.27], "species Hf": [2.19]}, "height_over_the_clean_face's_outermost_heavy_atom_ang": -1.3, "binding_energy_eV": {"r²SCAN": 535.14, "HSE06": 535.16, "PBEsol": 535.26}, "shifts": [{"from": "the substrate's own line", "eV": {"r²SCAN": -0.06, "HSE06": -0.03, "PBEsol": -0.08}, "initial-state_part_in_r²SCAN_eV": -0.05, "final-state_part_in_r²SCAN_eV": -0.01}], "in_r²SCAN": {"bader_charge_without_and_with_the_hole_e": [-1.37, -0.83], "correction_for_the_hole's_images_already_included_eV": 2.56}}, {"line": "O 1s", "atom": "O9", "which_is": "surface O bonded to Hf, and to Hf of the species", "atoms_like_it_with_itself": 1, "bond_lengths_ang": {"Hf": [2.08], "species Hf": [1.92]}, "hydrogen_bonds": ["accepted from O, 1.89 Å from the H"], "height_over_the_clean_face's_outermost_heavy_atom_ang": 0.1, "binding_energy_eV": {"r²SCAN": 534.99, "HSE06": 534.97, "PBEsol": 535.13}, "shifts": [{"from": "the substrate's own line", "eV": {"r²SCAN": -0.21, "HSE06": -0.23, "PBEsol": -0.22}, "initial-state_part_in_r²SCAN_eV": -0.21, "final-state_part_in_r²SCAN_eV": 0.0}], "in_r²SCAN": {"bader_charge_without_and_with_the_hole_e": [-1.25, -0.76], "correction_for_the_hole's_images_already_included_eV": 2.64}}], "agreement_of_the_functionals": {"shifts_whose_sign_they_agree_on": 7, "shifts_whose_sign_they_disagree_on": 0, "other_shifts_within_0.1_eV_of_zero_in_one_or_more": 3, "their_mean_span": "0.05 eV, or 15% of the shifts' mean size"}, "clean_face's_top_atoms'_binding_energies_in_r²SCAN_eV": ["O bonded to H and Hf, 0.0 Å deep: 535.96", "Hf bonded to 7 O, 1.9 Å deep: 21.28", "Hf bonded to 7 O, 2.2 Å deep: 21.59", "O bonded to H and 2 Hf, 0.6 Å deep: 536.22", "O bonded to 3 Hf, 1.3 Å deep: 534.75", "O bonded to 3 Hf, 1.2 Å deep: 535.15", "Hf bonded to 6 O, 1.9 Å deep: 21.52", "O bonded to 4 Hf, 2.8 Å deep: 535.51", "O bonded to 3 Hf, 2.0 Å deep: 534.75", "O bonded to 3 Hf, 1.7 Å deep: 535.11", "O bonded to 3 Hf, 3.2 Å deep: 535.19"], "structure": {"about": "In Å, with z along the outward normal. The atoms with lines are numbered, and the rest of the species and the slab's nearest atoms follow.", "cell_ang": [[11.87, 0.0, 0.0], [-4.945, 11.033, 0.0], [0.0, 0.0, 26.0]], "atoms": ["Hf1 0.00 0.00 0.00", "N2 1.08 -1.86 -0.29", "C3 0.65 0.04 3.14", "N4 -0.26 -0.16 2.03", "N5 -4.68 -0.43 0.88", "C6 -5.46 0.77 1.13", "Hf7 0.95 -1.97 -2.64", "O8 0.53 0.13 -2.12", "O9 -1.74 -0.02 -0.81", "H -3.98 -0.26 0.17", "C -5.50 -1.58 0.57", "H -6.13 -1.83 1.43", "H -6.22 -1.41 -0.27", "H -4.87 -2.44 0.34", "H -6.18 1.01 0.33", "H -4.78 1.62 1.27", "H -6.03 0.65 2.06", "C -1.56 -0.60 2.54", "H 0.80 -0.89 3.71", "H 1.63 0.38 2.79", "H 0.27 0.79 3.85", "H -2.28 -0.74 1.73", "H -1.99 0.14 3.23", "H -1.47 -1.55 3.09", "C 0.70 -3.03 0.52", "C 2.33 -1.29 0.26", "H -0.31 -3.34 0.29", "H 0.76 -2.79 1.59", "H 1.39 -3.87 0.33", "H 2.56 -0.32 -0.21", "H 2.26 -1.17 1.35", "H 3.18 -1.94 0.04", "C 1.87 2.45 0.81", "N 0.79 2.04 -0.11", "C -0.41 2.82 0.28", "H 2.71 1.77 0.77", "H 2.24 3.45 0.56", "H 1.49 2.48 1.84", "H -1.26 2.62 -0.37", "H -0.71 2.57 1.31", "H -0.21 3.89 0.23", "H -2.60 -1.68 -1.11", "Hf -1.60 0.50 -2.82", "O 0.99 -2.15 -4.72", "O 2.06 -3.75 -2.81", "O -0.33 -3.56 -2.07", "O 2.98 -1.36 -2.61", "H 3.76 2.04 -1.13", "O 3.23 1.30 -1.52", "Hf 1.43 2.14 -2.40", "O 3.84 -3.86 -0.89", "O -1.11 -1.46 -3.45", "O 0.37 4.02 -2.10", "O -5.90 0.25 -2.08", "O -3.12 -2.41 -1.50", "H 4.68 -3.94 -0.45", "O -0.34 2.09 -3.62", "H 3.01 -5.35 -1.14", "O -2.66 2.34 -2.60", "O 4.47 3.60 -0.86", "H 5.31 3.55 -0.38", "Hf -4.84 -1.64 -2.56", "O -3.57 -0.04 -2.83", "O 2.41 1.10 -3.97", "O 2.48 -6.10 -1.51"]}, "run_times": ["the ground state of a slab in VASP, in PBEsol and then r²SCAN and then HSE06, with its answer to a field (163 atoms): 6,743 s on 16 vCPUs (AMD EPYC).", "a core hole of a slab in VASP, in PBEsol and then r²SCAN and then HSE06, 9 runs (163 atoms): 2,043 to 4,149 s each on 16 vCPUs (AMD EPYC, Intel Xeon)."]}